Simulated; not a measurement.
{"formula": "SrMg3SiN4", "space_group": "I4_1/a", "property": "relaxed structure and ground state", "method": {"name": "r²SCAN+D3", "program": "dft", "in_general": "The crystal is relaxed with density functional theory in a plane-wave PAW code, using r²SCAN+D3, with spin. That is r²SCAN, a meta-GGA functional, with the D3(BJ) correction for dispersion forces. DFT starts from a learned potential's guess (PET-MAD or PET-OMat) where that lies near the starting structure, and from the starting structure too where the guess goes far. A few collinear magnetic orders are tried wherever a moment survives, and the relaxation keeps the starting symmetry unless such an order lowers it. All this is at 0 K, for perfectly ordered crystals, without zero-point energy, spin–orbit coupling or a Hubbard U. D3 adds an attraction between pairs of atoms, whose strength goes by their elements and their numbers of neighbours. It is used with Becke–Johnson damping and without its three-body term. D4 has one, but its pair terms differ too, since they depend on charges and have other fitted numbers. In the binding between layers, chains or molecules, that difference outweighed the triples in about half of 38 crystals that we compared. For some elements the pairs' strength can change abruptly with the number of neighbours, which put steps of up to 75 meV per atom in the energies of their measured crystals as we scaled the cells. Such steps turned up with Cr, Mn, Fe, Co, Ni, Ge, Mo, Tc, Ru, Pd, In, Sn, W, Re, Tl and Pb, though seldom with some of them."}, "structure": {"origin_choice": 2, "cell": {"a": 11.459, "c": 13.488}, "sites": [["Sr", "16f", 0.2392, 0.0109, 0.3243], ["Mg", "16f", 0.0033, 0.3899, 0.8204], ["Mg", "16f", 0.0208, 0.4101, 0.5604], ["Mg", "16f", 0.0264, 0.4047, 0.0622], ["Si", "16f", 0.0356, 0.4269, 0.3063], ["N", "16f", 0.044, 0.0959, 0.4172], ["N", "16f", 0.0536, 0.0766, 0.1999], ["N", "16f", 0.0805, 0.0752, 0.6857], ["N", "16f", 0.0933, 0.0859, 0.9484]], "relaxed_in": "r²SCAN+D3", "starting_structure": "a measured one from the Crystallography Open Database", "before_relaxation": {"space_group": "I4_1/a", "origin_choice": 2, "cell": {"a": 11.495, "c": 13.512}, "sites": [["Sr", "16f", 0.2409, 0.0068, 0.3196], ["Mg", "16f", 0.0063, 0.3931, 0.8193], ["Mg", "16f", 0.0213, 0.4104, 0.5607], ["Mg", "16f", 0.0249, 0.4056, 0.0623], ["Si", "16f", 0.0331, 0.4247, 0.3075], ["N", "16f", 0.0473, 0.0947, 0.4196], ["N", "16f", 0.0554, 0.0783, 0.1985], ["N", "16f", 0.0786, 0.0765, 0.6862], ["N", "16f", 0.0904, 0.0852, 0.9469]]}}, "values": {"volume_Å3_per_atom": 12.3, "density_g_per_cm3": 3.67, "formation_energy_eV_per_atom": -1.251, "band_gap_eV": 3.26, "least_direct_gap_eV": 3.6, "magnetic_order": "none"}, "measured": ["Measured at an unlisted temperature: a = 11.495 Å and c = 13.512 Å (Schmiechen et al., Chemistry of Materials, 2014; COD 4001936). The relaxed volume is 0.8% smaller. In the measured cell, the relaxed fractional coordinates put every atom within 0.09 Å of its measured place."], "notes_on_the_results": {"notes": ["Relaxed SrMg₃SiN₄: space group I4_1/a, 72 atoms in the primitive cell, 12.30 Å³ per atom, 3.67 g/cm³", "Neighbours: Sr has 8 N (7 at 2.63 to 2.96 and 1 at 3.41 Å), 7 Mg at 3.16 to 3.36 Å, 3 Si (1 at 3.19, 1 at 3.20 and 1 at 3.24 Å) and 2 Sr at 3.38 Å [3 more N at 3.69 to 3.80 Å]. Mg1 has 5 N (4 at 2.05 to 2.23 and 1 at 2.78 Å) and 1 Si at 2.74 Å. Mg2 has 4 N at 1.99 to 2.17 Å [MgN₄, with angles of 83 to 125°]. Mg3 has 4 N at 2.05 to 2.22 Å [MgN₄, with angles of 97 to 121°]. Si has 4 N (2 at 1.76, 1 at 1.77 and 1 at 1.78 Å) [SiN₄ tetrahedron, angles 104 to 116°]. N1 has 1 Si at 1.77 Å, 4 Mg (3 at 2.05 to 2.17 and 1 at 2.78 Å) and 2 Sr at 2.74 and 3.41 Å. N2, N3 and N4 have 1 Si at 1.76 to 1.78 Å, 3 Mg at 1.99 to 2.23 Å and 2 Sr at 2.63 to 2.96 Å. The shortest Mg–Mg distance is 2.67 Å and Mg–Si 2.67 Å.", "Formation energy: −1.251 eV per atom, from fcc Sr (space group Fm-3m, ferromagnetic in r²SCAN+D3, unlike the real metal; the moments lower it by about 8 meV per atom), hcp Mg (space group P6_3/mmc), Si (space group Fd-3m) and N₂ molecules.", "Magnetism: no moments survive from a start with parallel spins.", "Band gap (r²SCAN+D3): 3.26 eV, indirect, from a point near k = (0, 0, 0.83) to Γ. The least direct gap is 3.60 eV, at a point near k = (0, 0, 0.17). Here k is in the reciprocal axes of the conventional cell."]}, "run_times": {"this_calculation": ["The learned potential PET-MAD, first guess at the structure, which DFT may not use (72 atoms): 14 s on 4 vCPUs (AMD EPYC).", "r²SCAN+D3 single point, 2 runs (72 atoms): 19 s (16 k-points, spin-polarised) and 27 s (4×4×4 k-mesh) on 16 vCPUs.", "r²SCAN+D3 relaxation (72 atoms, 16 k-points, 6 steps): 23 s on 16 vCPUs (AMD EPYC).", "r²SCAN+D3 single point with band energies, 3 runs (72 atoms, 16 k-points): from 14 s (bands at 6 k-points) to 25 s (bands at 15 k-points) on 16 vCPUs (AMD EPYC), summing to 56 s.", "s-dftd3, D3 dispersion energies at several volumes (72 atoms): 2 s on 4 vCPUs (AMD EPYC).", "Together these used 34 vCPU-minutes."]}}